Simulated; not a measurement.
{"kind": "the pinning of a ferroelectric domain wall by a point defect", "material": "BaTiO₃", "phase": "the tetragonal perovskite (P4mm), whose non-polar parent is cubic", "condition": "a bulk crystal with a and b held at SrTiO₃'s measured lattice constant (doi:10.1007/s002690000103) and c relaxed, as in an epitaxial film", "wall": "180° wall on (100)", "defect": "Fe in place of Ti paired with a vacancy of O, with a charge of +1", "site": "at (0.5, 0.5, 0.5) and (0.5, 0.5, 0) of the non-polar parent's cell", "method": "Plane-wave PAW DFT at 0 K, with no applied field and no zero-point energy, in our DFT code, whose builds are named with the runs below. The main method is r²SCAN+rVV10, on whose forces the structures were relaxed. The periodic cell has 180 sites and two walls, and is 35 Å long. Its vectors are held at the clean cell's, midway through a step. The defect repeats every 7.8 Å along the wall, one to 65 Å², and every energy is for that area. A uniform background balances its charge, with no correction. Its images make a charged sheet, whose field can attract a wall that is more polarisable than a domain. One wall was put at 4 places, 3.9 Å apart. At each, the defect began on its own site, wherever the switching had carried that, and its diffusion wasn't searched. Deep in a domain the defect lies 9.7 Å or more from either wall. Each time DFT relaxed it, the learned potential PET-MAD then relaxed 11 shaken copies, and DFT tried the lowest other forms that it found, and those from the wall's other places, if any. The ion had lost part of its moment in at least one of the relaxed structures, so each was also relaxed with the cell held in another spin state and then let go, and the lower was kept. A wall's stated distance leaves out any slide or lean of under a fifth of a step. At its lowest place, the host's moves and any empty site count from a clean cell whose wall lies only about there, which can shift them by 0.1 Å or more. A climbing elastic band joins each place to the next. It began on the clean wall's path, and on another too where PET-MAD found a lower one from other orders of the moving rows. The wall was held flat, so that all the rows of atoms in one plane reverse together, and PET-MAD proposed the band's steps. A wall that moves row by row meets lower barriers. The values in r²SCAN, PBEsol, LDA and HSE06 are single points on the main method's structures, which tend to agree better than separate relaxations would. In one test such points' barriers in the LDA and HSE06 changed by 15 mJ/m² with the cell's length, or about a fifth of a typical 180° wall's. Our DFT code's energies are on a shifted 3×3×1 k-mesh, where the relaxations and the images of the bands had 2×2×1, at a cutoff of 540 eV (510 in HSE06). Its search for lower electronic states was on for each of those points, and the defect's were spin-polarised.", "numerical_checks": "For 55 cases in AlN, GaN and ZnO, a cell of 1.5 or 2 times the area, with longer columns, changed 54 bindings by 0.012 eV on average (7% of their mean size, and 0.15 eV at most, though some under 0.04 eV rose by half or more), and one by 0.22 eV, or 46% (GaN's N vacancy with a charge of +3, which took another form in the wider cell). But the barrier through the defect, less the clean wall's, fell in 46 of the 47 that have one, on average by about 100% of its mean size, and in nine enough to change its sign. For three defects in PbTiO₃, at 2.25 times the area, those two changes were 27% and 87%. For six at HfO₂'s Pbca wall, at twice the area, they were 7% and 104%, and for a charged vacancy the second changed sign. At another of HfO₂'s (010) walls three bindings fell by 8 to 38%, most for a charged vacancy that had held the wall partway through a step. So barriers, and such bindings, hold only for the cell that is named. Other walls of fluorites, and the niobates, hadn't been compared so. In 16 cases VASP's bindings on the same structures differed by 4% on average. Three times as many shaken copies changed none of 15 defects in AlN, HfO₂ and PbTiO₃ by over 1 meV, but shakes can miss a lower form altogether. Only fluorites can have had such starts, and the method says if they did. ", "series": ["The 180° wall on (100), in BaTiO₃, a bulk crystal with a and b held at SrTiO₃'s measured lattice constant (doi:10.1007/s002690000103) and c relaxed, as in an epitaxial film, with a defect at (0.5, 0.5, 0.5) and (0.5, 0.5, 0) of the non-polar parent's cell, in a supercell of 180 sites, changing the defect"], "lab_check": "No measured barrier or binding energy was found, nor any directly measured wall energy, so those are unchecked. The check on walls' widths was missed. In the main method PbTiO₃'s 90° wall has a width 2ξ of 3.5 Å, against 10 to 15 Å imaged at room temperature (65 to 77% less), and its energy of 70 mJ/m² is 40% above an estimate from those images (both as quoted in arXiv:cond-mat/0109257). Its 180° wall on SrTiO₃'s lattice goes from −90% to +90% in 1.4 cells, against 2 to 3 (arXiv:2209.01912). BaTiO₃'s 90° wall couldn't be compared, since its unstrained tetragonal phase is unstable at 0 K. PbTiO₃'s c/a is 1.086 in the main method and 1.167 in plain r²SCAN, against 1.064 at room temperature (2 and 10% more; doi:10.1107/S2052520616005114). Fe paired with an oxygen vacancy pins walls more than Nb does, as the hardening of PZT suggests (PMC5458888).", "doubts": ["Some of these results are doubtful; see the notes after them."], "frame": "The wall lies in the xy plane, with the domain A above it and B below, and a step moves it upwards, so that B grows. From the non-polar parent, A's cations are shifted against its anions towards +x, and B's towards −x, and at a 90° wall both towards +z as well. A row is a line of atoms along x.", "meanings": "The binding energy is how far the lowest of the wall's places lies below the defect deep in the domain that it prefers. It's about zero or negative for a defect that repels the wall. The highest climb is the largest rise from any place to a later one as the wall passes, where steps beyond those calculated are taken to have the clean barrier.", "binding_energy_eV": {"r²SCAN+rVV10": 0.022, "r²SCAN": 0.023, "PBEsol": 0.029, "LDA": 0.022, "HSE06": 0.023}, "energy_deep_in_B_less_that_deep_in_A_eV": {"r²SCAN+rVV10": -0.029, "r²SCAN": -0.029, "PBEsol": -0.024, "LDA": -0.052, "HSE06": -0.037}, "clean_wall's_barrier_eV": {"r²SCAN+rVV10": 0.321, "r²SCAN": 0.337, "PBEsol": 0.335, "LDA": 0.378, "HSE06": 0.435}, "barrier_of_the_step_through_the_defect_upwards_and_downwards_eV": {"r²SCAN+rVV10": [0.14, 0.141], "r²SCAN": [0.148, 0.148], "PBEsol": [0.149, 0.146], "LDA": [0.151, 0.169], "HSE06": [0.193, 0.197]}, "highest_climb_to_pass_the_defect_upwards_and_downwards_eV": {"r²SCAN+rVV10": [0.344, 0.372], "r²SCAN": [0.36, 0.389], "PBEsol": [0.364, 0.388], "LDA": [0.399, 0.451], "HSE06": [0.458, 0.495]}, "agreement": "The methods agree on the sign of the defect's binding energy to the wall, and span 24% of the largest value. The methods agree on the sign of the barrier of the step through the defect, as the mean of its two directions, less the clean wall's, and span 25% of the largest value. The methods agree on the sign of the highest climb to pass the defect, in the harder direction, less the clean wall's barrier, and span 30% of the largest value.", "as_the_wall_passes": {"states": ["defect deep in A", "wall 5.8 Å below the pair's middle", "top of band 1", "wall 1.9 Å below the pair's middle", "top of band 2", "wall 1.9 Å above the pair's middle", "top of band 3", "wall 5.8 Å above the pair's middle", "defect deep in B"], "energies_eV": {"r²SCAN+rVV10": [0.0, -0.003, 0.259, -0.05, 0.09, -0.051, 0.244, -0.032, -0.029], "r²SCAN": [0.0, -0.002, 0.274, -0.051, 0.097, -0.052, 0.259, -0.032, -0.029], "PBEsol": [0.0, -0.002, 0.272, -0.053, 0.096, -0.051, 0.261, -0.027, -0.024], "LDA": [0.0, -0.002, 0.311, -0.056, 0.095, -0.073, 0.28, -0.055, -0.052], "HSE06": [0.0, -0.003, 0.36, -0.057, 0.137, -0.06, 0.34, -0.04, -0.037]}}, "in_r²SCAN+rVV10": {"clean_wall_energy_mJ_per_m2": 18, "single_domain": {"lattice_Å": {"a": 3.905, "c": 4.159}, "tensile_stress_GPa": {"a": -4.9, "c": 0.0}, "change_of_polarisation_as_the_wall_passes_by_Berry_phases_µC_per_cm2": 86.8}, "deep_in_A": {"Fe in place of Ti": {"distances_to_the_nearest_counter_ions_Å": [1.92, 1.96, 1.96, 1.97, 1.97, 4.24], "Bader_charge": 1.76, "moment_µB": 3.95}, "a vacancy of O": {"distances_of_the_nearest_counter_ions_from_the_empty_site_Å": [2.22, 2.37, 2.8, 2.8, 2.8, 2.8]}, "from_the_first_part_to_the_second_Å": [-2.37, 0.0, 0.0], "furthest_move_of_a_host_atom": "Ti, by 0.39 Å"}, "deep_in_B": {"Fe in place of Ti": {"distances_to_the_nearest_counter_ions_Å": [1.93, 1.95, 1.96, 1.96, 1.96, 4.34], "Bader_charge": 1.76, "moment_µB": 3.96}, "a vacancy of O": {"distances_of_the_nearest_counter_ions_from_the_empty_site_Å": [2.16, 2.42, 2.8, 2.8, 2.8, 2.8]}, "from_the_first_part_to_the_second_Å": [-2.16, 0.0, 0.0], "furthest_move_of_a_host_atom": "O, by 0.14 Å"}, "at_the_lowest_of_the_wall's_places": {"Fe in place of Ti": {"distances_to_the_nearest_counter_ions_Å": [1.92, 1.96, 1.96, 1.97, 1.97, 4.24], "Bader_charge": 1.76, "moment_µB": 3.95}, "a vacancy of O": {"distances_of_the_nearest_counter_ions_from_the_empty_site_Å": [2.21, 2.38, 2.8, 2.8, 2.8, 2.8]}, "from_the_first_part_to_the_second_Å": [-2.38, 0.0, 0.0], "furthest_move_of_a_host_atom": "Ti, by 0.38 Å"}}, "from_the_last_filled_level_to_the_first_empty_one_on_the_k-mesh_deep_in_A_deep_in_B_and_at_the_lowest_place_eV": {"r²SCAN+rVV10": [1.35, 1.12, 1.35], "HSE06": [3.05, 2.92, 3.06], "with_the_walls_and_no_defect": {"r²SCAN+rVV10": 2.52, "HSE06": 3.63}}, "structure_in_r²SCAN+rVV10": {"about": "The atoms within 3.9 Å of the first-named part of the defect at the lowest of the wall's places, in Å from it.", "atoms": ["Fe 0.000 0.000 0.000", "O 1.925 0.000 -0.008", "O -0.293 0.000 1.935", "O -0.226 0.000 -1.944", "O -0.290 -1.949 -0.006", "O -0.290 1.949 -0.006", "Ba 1.860 -1.990 -1.991", "Ba 1.860 1.992 -1.991", "Ba 1.918 -1.989 1.981", "Ba 1.918 1.990 1.981", "Ba -2.211 -1.971 1.979", "Ba -2.212 1.973 1.979", "Ba -2.260 -1.977 -1.981", "Ba -2.260 1.979 -1.981", "Ti 3.733 0.001 -0.008", "Ti -0.057 0.001 3.895"]}, "notes_on_the_results": {"doubts": ["In PBEsol the filled and empty levels of one structure lie only 0.14 eV apart, so its charges may not be where they are named.", "In LDA the filled and empty levels of one structure lie only 0.00 eV apart, so its charges may not be where they are named.", "In LDA the cell's moment differs by 0.7 µB between the structures.", "Deep in A the defect shifted 1 of the rows beside it by over a third of a reversal."]}, "run_times": ["r²SCAN+rVV10 relaxation of the unit cell in our DFT code, with starts or steps proposed by the learned potential PET-MAD, and its Berry phases, 2 runs (5 atoms): 30 to 33 s each on 8 vCPUs (AMD EPYC).", "r²SCAN+rVV10 relaxations and elastic bands of a clean wall in our DFT code, with starts or steps proposed by the learned potential PET-MAD (45 atoms): 736 s on 8 vCPUs (AMD EPYC).", "r²SCAN+rVV10 single points in our DFT code, with a search for lower electronic states (45 atoms): 212 s on 8 vCPUs (AMD EPYC).", "r²SCAN+rVV10 relaxations and elastic bands of the clean wall in the defect's cell, in our DFT code, with starts or steps proposed by the learned potential PET-MAD (180 atoms): 1,840 s on 32 vCPUs (AMD EPYC).", "r²SCAN+rVV10 relaxations of the defect with the wall at one place, in our DFT code, with starts or steps proposed by the learned potential PET-MAD, 6 runs (179 atoms): 347 to 483 s each on 32 vCPUs (AMD EPYC).", "r²SCAN+rVV10 relaxations of the defect in our DFT code, held in another spin state and then let go, 6 runs (179 atoms): 297 to 1,256 s each on 32 vCPUs (AMD EPYC, Intel Xeon).", "r²SCAN+rVV10 relaxations in our DFT code, where the defect's forms at the wall's places differed, from each other's: 15 s on 32 vCPUs (Intel Xeon).", "r²SCAN+rVV10 elastic bands of one step of the wall, in our DFT code, with starts or steps proposed by the learned potential PET-MAD, 3 runs (179 atoms): 1,000 to 2,354 s each on 32 vCPUs (AMD EPYC, Intel Xeon).", "r²SCAN+rVV10 single points in our DFT code, with a search for lower electronic states, 2 runs (179 to 180 atoms): 961 to 2,982 s each on 32 vCPUs (AMD EPYC).", "r²SCAN single points in our DFT code, with a search for lower electronic states, 2 runs (179 to 180 atoms): 653 to 4,779 s each on 32 vCPUs (AMD EPYC, Intel Xeon).", "PBEsol single points in our DFT code, with a search for lower electronic states, 2 runs (179 to 180 atoms): 346 to 2,941 s each on 32 vCPUs (AMD EPYC, Intel Xeon).", "LDA single points in our DFT code, with a search for lower electronic states, 2 runs (179 to 180 atoms): 200 to 3,735 s each on 32 vCPUs (AMD EPYC, Intel Xeon).", "HSE06 single points in our DFT code, with a search for lower electronic states, 2 runs (179 to 180 atoms): 204 to 1,214 s each on one H100."]}